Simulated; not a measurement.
{"formula": "WMoS4", "space_group": "P-6m2", "property": "point defect", "of": {"defect": "W on Mo's site"}, "method": {"name": "HSE06 supercell at one k-point, with the atoms held where r²SCAN+rVV10 left them after a search in PBEsol, and corrected for its size", "program": "VASP 6.6.1, with our DFT code for the band gap and the permittivities, and pydefect 0.10.1 for the correction", "known_error": "This sort of defect wasn't checked systematically, but donors' levels deeper than 0.1 eV were 0.3 eV from measured ones on average, and anion vacancies' 0.5 eV."}, "notes": ["Charges from +2 to −2 were calculated, in a supercell of 54 atoms whose images lie 9.5 Å apart. There, at one mean-value k-point, away from Γ, VASP relaxed 13 defect structures with PBEsol, and then, with r²SCAN+rVV10, the best at each charge that the defect held. A relaxation stops, often at its first step in the second functional, once it is predicted to gain under 4 meV more in the first or 8 meV in the second, and that gain is counted. One that runs out of steps may have up to 50 meV left. The size correction (after Kumagai and Oba) uses a static permittivity of 5.6 to 14.1 by axis.", "Where W has a partly filled d or f shell, its levels are less sure, since its structures and spins are r²SCAN's, and a hybrid too can misplace such a shell.", "An electron that might trap itself beside it wasn't sought. Only the nearest neighbours are listed, so longer bonds may be left out."], "caution": "The crystal's structure or ground state is in some doubt; see the notes after the results.", "values": {"host_band_gap_eV": 1.37, "stable_charges": [0], "transition_levels": []}, "structure": {"cell": {"a": 3.171, "c": 12.464}, "sites": [["W", "1a", 0, 0, 0], ["Mo", "1d", "1/3", "2/3", 0.5], ["S", "2g", 0, 0, 0.3751], ["S", "2h", "1/3", "2/3", 0.1253]], "relaxed_in": "r²SCAN+rVV10", "starting_structure": "a calculated one from the Alexandria database"}, "ground_state": {"method": "r²SCAN+rVV10", "program": "our DFT code", "energy_above_hull_meV_per_atom": 0, "magnetic_order": "none"}, "notes_on_the_results": {"notes": ["VASP then ran HSE06 on one of the defect's structures and on the perfect cell, with the atoms held. Those are the states that were stable in r²SCAN or might become so, and the hybrid hasn't tested any other charge. The valence-band top is the perfect cell's highest level, moved by r²SCAN's step from its k-point to the true top, and the gap of 1.4 eV is HSE06's by our DFT code. These values leave out spin–orbit coupling, which narrows the ground state's gap by 0.02 eV.", "The defect is neutral at every Fermi level, with no level found in the gap. No positive state was found to be stable in the gap. No negative state was found to be stable in the gap.", "Counting from the valence-band top, the study from r²SCAN+rVV10's energies, in the same gap, has no level in the gap.", "At a charge of 0, it has 6 S at 2.40 Å, where Mo had 6 S at 2.40 Å.", "The remaining notes are on the crystal's structure and ground state.", "The crystal's relaxation began in space group P3m1 with 6 atoms in the primitive cell, and ended within 0.03 Å of the higher symmetry of space group P-6m2.", "At its size, the gap in r²SCAN+rVV10 is typically 20 to 40% too narrow, by our tests, and can be under half the real one."]}, "run_times": {"this_property": ["Our DFT code, r²SCAN single point, 2 runs (6 atoms): 5 s (98 k-points) and 8 s (432 k-points) on 4 vCPUs (AMD EPYC).", "Our DFT code, r²SCAN single point with band energies, 3 runs (6 atoms, 225 k-points): from 5 s (bands at 17 k-points) to 13 s (bands at 179 k-points) on 4 vCPUs (AMD EPYC), summing to 24 s.", "Our DFT code, HSE06 single point with band energies (6 atoms, 225 k-points, bands at 1 k-point): 37 s on 16 vCPUs (AMD EPYC).", "Our DFT code, HSE06 single point (6 atoms, 225 k-points): 27 s on 16 vCPUs (AMD EPYC).", "Our DFT code, r²SCAN DFPT Γ-point phonons, permittivity and Born charges with their ground state (6 atoms, 225 k-points, 4,704-point non-uniform k-mesh for the field's response in a reduced basis): 7.6 min on 16 vCPUs (AMD EPYC).", "pydefect, finite-size charge corrections, 12 runs: 2 to 3 s each on 4 vCPUs (AMD EPYC), summing to 26 s.", "Its runs, timed or not, include those on the perfect crystal, and the semilocal search for the defect's structures."]}}